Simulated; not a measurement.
{"property": "hyperfine couplings of a paramagnetic defect, as ESR and ENDOR would see them", "host": "α-quartz SiO₂", "formula": "SiO2", "defect": "Ga on a site of Si next to an interstitial Na", "symbol": "Ga_Si–Na_i", "charge": 1, "spin_S": "1/2", "method": "Every coupling is calculated by DFT, and not measured, in the plane-wave PAW program VASP 6.6.1 (a patched build), with the tensors as in Szász, Hornos, Marsman and Gali (Phys. Rev. B 88, 075202). Each is under its method's name: the screened hybrid HSE06; DD-PBE0, an unscreened hybrid with a share of 1/ε∞ = 0.417 of exact exchange (with ε∞ from r²SCAN in our DFT code); the meta-GGA r²SCAN; or the GGA PBEsol. With less exact exchange a trapped carrier tends to spread further. The cell has 144 sites, on r²SCAN's lattice from our DFT code, with the Γ point alone, a cutoff of 405 eV and the PAW files Ga_d_GW, Na_pv, O and Si_GW. The starting structure and the spin came from an earlier search over sites, shapes and spins, in r²SCAN and HSE06 in our DFT code. HSE06 relaxed it at that spin, aiming at forces under 0.05 eV/Å. Each method was then made self-consistent at that one structure and spin, from HSE06's orbitals. The contact term includes VASP's perturbative term for the core's polarisation at O, which VASP finds with a GGA's potential in every method. It leaves out the frozen core's polarisation at Ga, Na and Si. The calculation is scalar-relativistic, with no spin–orbit coupling, and so has no g shift and no orbital term. It has no vibrations either. Nuclear spins, moments and abundances are from EasySpin's table, after Stone (IAEA INDC(NDS)-0658 and 0650).", "lab_check": "For nuclei other than transition-metal guests' own, the method passed its check against 73 measured couplings of 45 centres: HSE06's median error in a coupling's size was 7%, with 65 within 30%. DD-PBE0's was 7%, r²SCAN's 10% and PBEsol's 19%. HSE06's median error in 16 measured quadrupole couplings' sizes was 8%, and 58 of 71 centres had the point group of their source's model. Signs weren't checked, and many of the measured values were read from abstracts or from others' tables. Another 8 measured centres have no finished calculation.", "known_error": "In tests in HSE06 on a few centres, the largest coupling of the atom with the most spin changed by up to 7% in a cell twice as large (5 centres, in SiC, AlN, Si₃N₄ and HfO₂), by up to 3% with a higher cutoff and finer grids (9 centres), and by under 1% when relaxed further (10). In the first two of those tests, weaker couplings changed by up to 11% and 6%. All of those were at the Γ point. For five more centres in smaller cells of InGaZnO₄, In₂O₃ and ZnO, three of them at a mean-value point, the higher cutoff and finer grids changed none by over 4%. In narrower gaps the spin reaches further, and the errors are larger: for Se⁺ in Si, in PBEsol, 512 sites on a mesh changed the nearest Si's coupling by about 20%, and a weaker one by over a factor of two. Each PAW file was tested on a few small radicals or free ions, against all-electron X2C in PySCF in the same functional, with the coupling's operator by our own code. Each isotope below has VASP's error in a for the worst test with s-like spin, and for the worst with pure p or d spin, whose a comes from polarisation alone, where there was such a test. Those errors are percentages of the all-electron HSE06 value, and a positive one lies on the side away from zero. With p or d spin, much of r²SCAN's and PBEsol's difference from HSE06 in a is this error in the core's treatment, so b and the atoms' spins compare the functionals more fairly. The field gradients weren't tested in that way. Quadrupole couplings of B, Zn, Ga, Ge and In may be somewhat off. Searching 61 defects again, with three times the random moves, found a lower state at 7 of their 183 stable charges (4%).", "definitions": "Couplings are for H = S·A·I, with the state's whole spin S, and include the sign of the isotope's magnetic moment. The isotropic part a is the contact term. The axial part b is half of the dipolar principal value of largest size, so an axial tensor has a + 2b along its axis and a − b across it. At g = 2, 28.0 MHz splits a line by 1 mT. Vzz is the electric field gradient's principal value of largest size, and η is |Vxx − Vyy|/|Vzz|. In the methods other than HSE06, b and Vzz are from the principal values whose axes lie nearest to HSE06's. An atom's spin is the net spin, in electrons, of all the space that is nearer to it than to any other atom, so a vacancy's is shared among its neighbours. The parts by angular momentum are those within its PAW sphere, which misses much of a diffuse orbital and can take in some of a neighbour's. Places are in Å from the defect's middle. They and the axes are in the Cartesian frame of the primitive cell below. A small v is a vacancy.", "notes": ["DD-PBE0 gathers the spin more tightly, and has a force of 0.8 eV/Å at this structure. In a host that screens so weakly HSE06 can still spread a hole too far."], "structure_in_HSE06": {"in_words": "One Ga lies on a 4-fold site of Si, with 4 O at 1.75 to 1.97 Å. One Na lies between the sites, with 6 O at 2.18 to 2.58 Å and 1 Si at 2.82 Å. Those two atoms are 3.19 Å apart.", "atoms_as_element_x_y_z_spin": ["Ga -0.58 -0.80 1.25 -0.01", "Na 0.58 0.80 -1.25 0.00", "O -1.40 -1.48 2.64 0.00", "O 0.00 -1.79 -0.12 0.08", "O -1.00 0.75 0.46 0.00", "O 1.25 -0.45 1.91 0.82", "O 2.53 -0.17 -1.21 0.00", "O -1.25 1.95 -1.78 0.00"]}, "spin_on_all_atoms_by_element": {"HSE06": {"Ga": -0.01, "Na": 0.0, "O": 1.02, "Si": -0.01}, "DD-PBE0": {"Ga": -0.01, "Na": 0.0, "O": 1.02, "Si": -0.01}, "r²SCAN": {"Ga": -0.01, "Na": 0.0, "O": 1.03, "Si": -0.02}, "PBEsol": {"Ga": -0.01, "Na": 0.0, "O": 1.02, "Si": -0.01}}, "isotopes": {"⁶⁹Ga": {"I": "3/2", "γ/2π_MHz/T": 10.248, "Q_barn": 0.171, "natural_abundance_percent": 60.108, "tests_on_radicals": {"with s-like spin": {"all_electron_a_in_HSE06_MHz": 1783, "VASP's_error_percent": {"HSE06": -1, "r²SCAN": -3, "PBEsol": 0}}, "with pure p spin": {"all_electron_a_in_HSE06_MHz": -310, "VASP's_error_percent": {"HSE06": 22, "r²SCAN": 31, "PBEsol": 5}}, "VASP's_error_in_b_in_HSE06_percent": -2}}, "²³Na": {"I": "3/2", "γ/2π_MHz/T": 11.269, "Q_barn": 0.104, "natural_abundance_percent": 100.0, "tests_on_radicals": {"with s-like spin": {"all_electron_a_in_HSE06_MHz": 877, "VASP's_error_percent": {"HSE06": -3, "r²SCAN": -13, "PBEsol": -3}}}}, "¹⁷O": {"I": "5/2", "γ/2π_MHz/T": -5.774, "Q_barn": -0.0256, "natural_abundance_percent": 0.038, "tests_on_radicals": {"with s-like spin": {"all_electron_a_in_HSE06_MHz": -275, "VASP's_error_percent": {"HSE06": 3, "r²SCAN": 15, "PBEsol": 6}}, "with pure p spin": {"all_electron_a_in_HSE06_MHz": -58.8, "VASP's_error_percent": {"HSE06": 5, "r²SCAN": 69, "PBEsol": 19}}, "VASP's_error_in_b_in_HSE06_percent": 2}}, "²⁹Si": {"I": "1/2", "γ/2π_MHz/T": -8.465, "natural_abundance_percent": 4.6832, "tests_on_radicals": {"with s-like spin": {"all_electron_a_in_HSE06_MHz": -416, "VASP's_error_percent": {"HSE06": 1, "r²SCAN": -5, "PBEsol": 2}}, "with pure p spin": {"all_electron_a_in_HSE06_MHz": -145, "VASP's_error_percent": {"HSE06": 3, "r²SCAN": -15, "PBEsol": 8}}, "VASP's_error_in_b_in_HSE06_percent": -1}}}, "about_the_shells": "No symmetry was imposed on the runs. The approximate point group has those of the crystal's operations that keep the nearby atoms within 0.07 Å (0.2 Å in a flexible network, if its bonds match), and the main spins and their couplings within 15%, in HSE06 or on a mesh if one was run. Spins and tensors are averaged over it, since the supercell and its k-point often have less symmetry than the defect. Where they split like nuclei by more than that, the group found is too low. A shell is the nuclei of one element that lie about as far from the defect's middle and whose principal values match within about 5% of the largest, by symmetry or by chance. Its values are their mean, and its place, neighbours and axis are those of one of them. Only the defect's own atoms, those with the most spin and the most strongly coupled are given, and none that lies nearly as close to the defect's image in the next cell. The values are for one frozen structure, whose spin can be gathered on fewer atoms than ESR finds. A real centre that hops or tunnels between like distortions shows their average, and one on another of the host's sites may differ.", "approximate_point_group": "C1", "shells": [{"nucleus": "⁶⁹Ga", "count": 1, "role": "the defect's own", "place_Å": "-0.58 -0.80 1.25", "from_the_nearest_atom_with_the_most_spin_Å": 1.97, "neighbours": "4 O at 1.75 to 1.97 Å", "spin_on_each_atom": {"HSE06": -0.009, "DD-PBE0": -0.008, "r²SCAN": -0.01, "PBEsol": -0.007}, "spin_in_its_sphere_in_HSE06": {"s": -0.004, "p": -0.009}, "isotropic_a_MHz": {"HSE06": -60.8, "DD-PBE0": -53.9, "r²SCAN": -63.9, "PBEsol": -54.5}, "axial_b_MHz": {"HSE06": -1.4, "DD-PBE0": -1.18, "r²SCAN": -1.58, "PBEsol": -0.97}, "principal_values_in_HSE06_MHz": [-63.6, -59.7, -59.1], "axis_of_b_in_HSE06": "1.00 -0.08 -0.02", "quadrupole_coupling_eQVzz/h_MHz": {"HSE06": 57.0, "DD-PBE0": 60.5, "r²SCAN": 51.9, "PBEsol": 47.9}, "η_in_HSE06": 0.65}, {"nucleus": "²³Na", "count": 1, "role": "the defect's own", "place_Å": "0.58 0.80 -1.25", "from_the_nearest_atom_with_the_most_spin_Å": 3.47, "neighbours": "6 O at 2.18 to 2.58 Å", "spin_on_each_atom": {"HSE06": 0.0, "DD-PBE0": 0.0, "r²SCAN": 0.0, "PBEsol": 0.0}, "isotropic_a_MHz": {"HSE06": -0.02, "DD-PBE0": 0.0, "r²SCAN": -0.05, "PBEsol": -0.13}, "axial_b_MHz": {"HSE06": 0.4, "DD-PBE0": 0.43, "r²SCAN": 0.35, "PBEsol": 0.3}, "principal_values_in_HSE06_MHz": [0.77, -0.47, -0.36], "axis_of_b_in_HSE06": "0.17 -0.43 0.88", "quadrupole_coupling_eQVzz/h_MHz": {"HSE06": -5.52, "DD-PBE0": -5.43, "r²SCAN": -5.37, "PBEsol": -5.15}, "η_in_HSE06": 0.55}, {"nucleus": "¹⁷O", "count": 1, "role": "the one with the most spin in HSE06", "place_Å": "1.25 -0.45 1.91", "neighbours": "1 Si at 1.70 Å and 1 Ga at 1.97 Å", "spin_on_each_atom": {"HSE06": 0.825, "DD-PBE0": 0.911, "r²SCAN": 0.702, "PBEsol": 0.553}, "spin_in_its_sphere_in_HSE06": {"s": 0.012, "p": 0.661}, "isotropic_a_MHz": {"HSE06": -48.8, "DD-PBE0": -64.7, "r²SCAN": -84.5, "PBEsol": -20.6}, "core's_part_of_a_in_HSE06_MHz": 105, "axial_b_MHz": {"HSE06": -125, "DD-PBE0": -136, "r²SCAN": -108, "PBEsol": -82.5}, "principal_values_in_HSE06_MHz": [-299, 76.8, 75.4], "axis_of_b_in_HSE06": "-0.20 0.72 0.67", "quadrupole_coupling_eQVzz/h_MHz": {"HSE06": -13.1, "DD-PBE0": -14.7, "r²SCAN": -10.5, "PBEsol": -7.05}, "η_in_HSE06": 0.57}, {"nucleus": "¹⁷O", "count": 1, "place_Å": "2.23 -0.06 4.22", "from_the_nearest_atom_with_the_most_spin_Å": 2.54, "neighbours": "2 Si at 1.60 to 1.63 Å", "spin_on_each_atom": {"HSE06": 0.066, "DD-PBE0": 0.042, "r²SCAN": 0.088, "PBEsol": 0.096}, "spin_in_its_sphere_in_HSE06": {"s": 0.002, "p": 0.061}, "isotropic_a_MHz": {"HSE06": -12.7, "DD-PBE0": -13.4, "r²SCAN": -15.9, "PBEsol": -7.57}, "core's_part_of_a_in_HSE06_MHz": 9.97, "axial_b_MHz": {"HSE06": -12.3, "DD-PBE0": -8.31, "r²SCAN": -15.6, "PBEsol": -16.0}, "principal_values_in_HSE06_MHz": [-37.3, -0.42, -0.25], "axis_of_b_in_HSE06": "0.54 -0.37 0.76", "quadrupole_coupling_eQVzz/h_MHz": {"HSE06": -4.99, "DD-PBE0": -5.31, "r²SCAN": -4.51, "PBEsol": -4.35}, "η_in_HSE06": 0.26}, {"nucleus": "¹⁷O", "count": 1, "place_Å": "0.00 -1.79 -0.12", "from_the_nearest_atom_with_the_most_spin_Å": 2.73, "neighbours": "1 Si at 1.60 Å and 1 Ga at 1.78 Å", "spin_on_each_atom": {"HSE06": 0.083, "DD-PBE0": 0.041, "r²SCAN": 0.128, "PBEsol": 0.146}, "spin_in_its_sphere_in_HSE06": {"s": 0.002, "p": 0.074}, "isotropic_a_MHz": {"HSE06": -6.49, "DD-PBE0": -6.9, "r²SCAN": -13.1, "PBEsol": -3.7}, "core's_part_of_a_in_HSE06_MHz": 12.2, "axial_b_MHz": {"HSE06": -14.7, "DD-PBE0": -8.09, "r²SCAN": -21.6, "PBEsol": -23.0}, "principal_values_in_HSE06_MHz": [-36.0, 8.41, 8.07], "axis_of_b_in_HSE06": "0.67 0.29 0.68", "quadrupole_coupling_eQVzz/h_MHz": {"HSE06": -4.98, "DD-PBE0": -5.29, "r²SCAN": -4.31, "PBEsol": -4.16}, "η_in_HSE06": 0.33}, {"nucleus": "²⁹Si", "count": 1, "place_Å": "2.19 -1.20 3.11", "from_the_nearest_atom_with_the_most_spin_Å": 1.7, "neighbours": "4 O at 1.59 to 1.70 Å", "spin_on_each_atom": {"HSE06": -0.011, "DD-PBE0": -0.009, "r²SCAN": -0.013, "PBEsol": -0.009}, "spin_in_its_sphere_in_HSE06": {"s": -0.004, "p": -0.009, "d": -0.003}, "isotropic_a_MHz": {"HSE06": 29.5, "DD-PBE0": 31.0, "r²SCAN": 29.4, "PBEsol": 24.4}, "axial_b_MHz": {"HSE06": -0.66, "DD-PBE0": -0.63, "r²SCAN": -0.44, "PBEsol": -0.45}, "principal_values_in_HSE06_MHz": [30.6, 29.7, 28.2], "axis_of_b_in_HSE06": "0.51 -0.47 0.72"}, {"nucleus": "¹⁷O", "count": 1, "place_Å": "3.58 -1.52 2.40", "from_the_nearest_atom_with_the_most_spin_Å": 2.61, "neighbours": "2 Si at 1.59 to 1.62 Å", "spin_on_each_atom": {"HSE06": 0.025, "DD-PBE0": 0.017, "r²SCAN": 0.034, "PBEsol": 0.041}, "spin_in_its_sphere_in_HSE06": {"p": 0.023}, "isotropic_a_MHz": {"HSE06": -0.83, "DD-PBE0": -1.36, "r²SCAN": -2.37, "PBEsol": -0.2}, "core's_part_of_a_in_HSE06_MHz": 3.91, "axial_b_MHz": {"HSE06": -5.0, "DD-PBE0": -3.81, "r²SCAN": -6.36, "PBEsol": -6.98}, "principal_values_in_HSE06_MHz": [-10.8, 4.32, 4.02], "axis_of_b_in_HSE06": "0.75 0.00 0.66", "quadrupole_coupling_eQVzz/h_MHz": {"HSE06": -5.22, "DD-PBE0": -5.38, "r²SCAN": -4.92, "PBEsol": -4.86}, "η_in_HSE06": 0.2}, {"nucleus": "²⁹Si", "count": 1, "place_Å": "0.78 -3.11 -0.59", "from_the_nearest_atom_with_the_most_spin_Å": 3.68, "neighbours": "4 O at 1.60 to 1.62 Å", "spin_on_each_atom": {"HSE06": 0.0, "DD-PBE0": 0.0, "r²SCAN": -0.001, "PBEsol": 0.0}, "spin_in_its_sphere_in_HSE06": {"p": -0.001, "d": 0.001}, "isotropic_a_MHz": {"HSE06": 3.47, "DD-PBE0": 2.01, "r²SCAN": 5.97, "PBEsol": 6.26}, "axial_b_MHz": {"HSE06": -0.25, "DD-PBE0": -0.26, "r²SCAN": -0.28, "PBEsol": -0.37}, "principal_values_in_HSE06_MHz": [3.95, 3.49, 2.96]}], "agreement_between_methods": {"about": "Each is against HSE06. The overlap is 1 − Σ|s − s′|/Σ(|s| + |s′|) over all atoms, and is 1 where their spins are the same. The counts and the mean are over the shells above that have a principal value of 5 MHz or more in HSE06, and the mean is of the changes' sizes, in the principal value whose axis lies nearest to that of HSE06's largest.", "DD-PBE0": {"overlap_of_the_atoms'_spins": 0.91, "shells_with_the_same_sign_of_a": "6 of 6", "same_strongest_shell": true, "mean_change_in_the_largest_principal_value_percent": 17}, "r²SCAN": {"overlap_of_the_atoms'_spins": 0.88, "shells_with_the_same_sign_of_a": "6 of 6", "same_strongest_shell": true, "mean_change_in_the_largest_principal_value_percent": 21}, "PBEsol": {"overlap_of_the_atoms'_spins": 0.74, "shells_with_the_same_sign_of_a": "6 of 6", "same_strongest_shell": true, "mean_change_in_the_largest_principal_value_percent": 24}}, "host_crystal": {"space_group": "P3_221", "primitive_cell_Å": ["4.9192 0.0000 0.0000", "-2.4596 4.2602 0.0000", "0.0000 0.0000 5.4160"], "supercell_matrix": [[-2, 1, 0], [-2, -3, 0], [2, 1, 2]], "nearest_image_Å": 13}, "run_times": ["a rough start in PBEsol or PBEsol+U, an HSE06 relaxation, and the couplings in HSE06 and then in the three other methods, in VASP (145 atoms): 4,233 s on 16 vCPUs (AMD EPYC)."]}